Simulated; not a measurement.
{"formula": "MnFeZnGa", "space_group": "I-4m2", "property": "magnetic ground state among collinear orders", "method": {"name": "r²SCAN", "program": "dft", "known_error": "On metals of V to Ni other than oxides and halides in our tests, it told rightly whether a magnet has a net moment or is an antiferromagnet in 82 of 96, made strong magnets' net moments 14% too large on average, and gave moments to 13 of 22 that have no magnetic order. Its competing phases and elements may have used any of our builds. Put on one zero, their energies agreed within 0.13 meV per atom in nine of ten, but about one magnetic run in fifty ended in another state."}, "notes": ["The moments are spins alone, and a site's is that within a sphere whose radius is about 0.4 of its atom's shortest bond.", "Moments that are too large can reverse the polarisation's sign, as they do in iron.", "r²SCAN puts the magnetic metals Cr, Fe and Co too low in energy beside many of their compounds, so one that has been made can seem unstable, most of all where that element is among its competing phases.", "In our tests r²SCAN made most magnetic metals' net moments too large, a few by over half. A weak moment can be several times too large, and even a large one may not be real."], "caution": "Some of these results are doubtful; see the notes after them.", "values": {"magnetic_order": "ferromagnetic", "kind_of_order_is_decided_in_this_method": false, "net_moment_μB_per_formula_unit": 5.37, "magnetisation_T": 1.2, "site_moments_μB": {"Mn": 3.32, "Fe": 2.4, "Zn": -0.09, "Ga": -0.14}, "spin_polarisation_at_fermi_level_percent": -28, "list_of_orders_from_another_structure_or_filling": [{"order": "spins opposed in 1/4 of the Fe–Mn pairs at 3.00 Å and none of the Mn–Mn pairs at 4.24 Å", "energy_meV_per_magnetic_atom": -24}, {"order": "parallel spins", "energy_meV_per_magnetic_atom": 0}, {"order": "spins opposed in 1/3 of the Fe–Mn pairs at 3.00 Å and 2/3 of the Mn–Mn pairs at 4.24 Å", "energy_meV_per_magnetic_atom": 43}, {"order": "Fe opposed to Mn (spins opposed in all of the Fe–Mn pairs at 3.00 Å and none of the Mn–Mn pairs at 4.24 Å) (1.6 μB on Fe)", "energy_meV_per_magnetic_atom": 123}]}, "structure": {"cell": {"a": 3.71, "c": 7.587}, "sites": [["Mn", "2a", 0, 0, 0], ["Fe", "2b", 0, 0, 0.5], ["Zn", "2c", 0, 0.5, 0.25], ["Ga", "2d", 0, 0.5, 0.75]], "relaxed_in": "r²SCAN", "starting_structure": "a calculated one from the Open Quantum Materials Database"}, "ground_state": {"method": "r²SCAN", "program": "dft", "energy_above_hull_meV_per_atom": 18}, "notes_on_the_results": {"notes": ["By their coarse meshes of k-points, the list's energies can be several meV off.", "The polarisation is averaged over about 0.1 eV, and is negative since it favours the minority spin.", "The crystal's relaxation began in space group F-43m with 4 atoms in the primitive cell, and didn't keep that symmetry.", "The magnetic order is undecided, since an order that lay near or below parallel spins in rougher runs has no final run on this structure. The values are for the lowest that has one.", "This is the lowest state found from eight collinear starts. The list's distances and energies, per Mn or Fe atom, are from rougher runs with fewer k-points, on the structure to which parallel spins first relaxed. With the two compared states relaxed and with the full k-points, the best other state (spins opposed in 1/3 of the Fe–Mn pairs at 3.00 Å and 2/3 of Mn–Mn at 4.24 Å) lies 30 meV per Mn or Fe atom higher. The list leaves out further states, from +70 up.", "Parallel spins gain 171 meV per Mn or Fe atom by a distortion that changes the crystal's symmetry, to which an opposed order led.", "Another order, which lay 24 meV per Mn or Fe atom below parallel spins in the rougher runs, has no final run on this state's structure. So their lead may be smaller.", "The list is from before parallel spins gained 171 meV per Mn or Fe atom, so its differences hold much of that gain, and aren't couplings of the spins."]}}